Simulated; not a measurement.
{"formula": "SrSnSiO5", "space_group": "C2/c", "property": "shifts of the vibrations at Γ with pressure", "method": {"name": "harmonic modes at Γ, from force constants by perturbation theory in r²SCAN, in cells with 2% less and more volume, with the shape and atoms relaxed", "program": "The DFT code, with our own scripts for the modes and their slopes", "known_error": "In our tests on 14 insulators without moments, half of 62 measured slopes, all under 10 cm⁻¹ per GPa, were met within 0.4, and nine in ten within 1.1."}, "notes": ["A Grüneisen parameter is −d ln ν/d ln V, and a slope is that times the frequency over the bulk modulus, both at zero pressure and 0 K.", "In our tests, two codes' Grüneisen parameters differed by up to 0.15 for lines above 170 cm⁻¹, and mostly by up to 0.4 for those from 90 to 150, and none under 90 was compared. For a line near 90 cm⁻¹ that pressure softens fast, they were −5.9 and −4.4.", "Polar modes are taken at their transverse frequencies.", "The cell's angles change too, so the axes' changes needn't add up to the volume's.", "The values leave out spin–orbit coupling.", "The remaining notes are on the crystal's structure and ground state.", "The gap in r²SCAN is typically 20 to 30% too narrow, by our tests."], "structure": {"cell": {"a": 6.823, "b": 9.149, "c": 7.228, "beta": 113.55}, "sites": [["Sr", "4e", 0, 0.3383, 0.25], ["Sn", "4a", 0, 0, 0], ["Si", "4e", 0, 0.686, 0.25], ["O", "4e", 0, 0.079, 0.25], ["O", "8f", 0.1, 0.2109, 0.6223], ["O", "8f", 0.1796, 0.4239, 0.9085]], "relaxed_in": "r²SCAN", "starting_structure": "a calculated one from the Alexandria database"}, "values": {"highest_mode_slope_cm-1_per_GPa": 6.5, "highest_mode_gruneisen_parameter": 0.86, "least_gruneisen_parameter_of_modes_from_50_cm-1": -2.5, "modes": [{"frequency_cm-1": 51, "symmetry": "Bg", "allowed_in": "Raman", "gruneisen_parameter": -1.1, "slope_cm-1_per_GPa": -0.5, "kinetic_energy_and_motion": "Sr 94%"}, {"frequency_cm-1": 52, "symmetry": "Bu", "allowed_in": "infrared", "gruneisen_parameter": 0.2, "slope_cm-1_per_GPa": 0.1, "kinetic_energy_and_motion": "Sr 66%, Sn 24%"}, {"frequency_cm-1": 99, "symmetry": "Bg", "allowed_in": "Raman", "gruneisen_parameter": -2.5, "slope_cm-1_per_GPa": -2.0, "kinetic_energy_and_motion": "O 84%"}, {"frequency_cm-1": 140, "symmetry": "Bu", "allowed_in": "infrared", "gruneisen_parameter": 1.3, "slope_cm-1_per_GPa": 1.4, "kinetic_energy_and_motion": "Sn 49%, Sr 31%, O 18%"}, {"frequency_cm-1": 142, "symmetry": "Au", "allowed_in": "infrared", "gruneisen_parameter": 0.6, "slope_cm-1_per_GPa": 0.7, "kinetic_energy_and_motion": "Sn 71%, O 17%"}, {"frequency_cm-1": 150, "symmetry": "Ag", "allowed_in": "Raman", "gruneisen_parameter": 1.4, "slope_cm-1_per_GPa": 1.7, "kinetic_energy_and_motion": "Sr 68%, O 25%"}, {"frequency_cm-1": 161, "symmetry": "Bg", "allowed_in": "Raman", "gruneisen_parameter": 1.6, "slope_cm-1_per_GPa": 2.0, "kinetic_energy_and_motion": "Sr 89%"}, {"frequency_cm-1": 178, "symmetry": "Bu", "allowed_in": "infrared", "gruneisen_parameter": 0.47, "slope_cm-1_per_GPa": 0.7, "kinetic_energy_and_motion": "Sn 37%, O 32%, Sr 31%"}, {"frequency_cm-1": 209, "symmetry": "Au", "allowed_in": "infrared", "gruneisen_parameter": 0.55, "slope_cm-1_per_GPa": 0.9, "kinetic_energy_and_motion": "Sn 44%, Sr 41%"}, {"frequency_cm-1": 216, "symmetry": "Bu", "allowed_in": "infrared", "gruneisen_parameter": 0.27, "slope_cm-1_per_GPa": 0.5, "kinetic_energy_and_motion": "O 49%, Sn 32%, Si 16%; shifts SiO₄ groups"}, {"frequency_cm-1": 218, "symmetry": "Bg", "allowed_in": "Raman", "gruneisen_parameter": 1.85, "slope_cm-1_per_GPa": 3.2, "kinetic_energy_and_motion": "O 92%; turns SiO₄ groups"}, {"frequency_cm-1": 238, "symmetry": "Bu", "allowed_in": "infrared", "gruneisen_parameter": -0.31, "slope_cm-1_per_GPa": -0.6, "kinetic_energy_and_motion": "O 59%, Sn 35%"}, {"frequency_cm-1": 251, "symmetry": "Au", "allowed_in": "infrared", "gruneisen_parameter": 1.17, "slope_cm-1_per_GPa": 2.4, "kinetic_energy_and_motion": "O 67%, Sn 32%"}, {"frequency_cm-1": 256, "symmetry": "Ag", "allowed_in": "Raman", "gruneisen_parameter": 1.91, "slope_cm-1_per_GPa": 3.9, "kinetic_energy_and_motion": "O 61%, Sr 30%"}, {"frequency_cm-1": 260, "symmetry": "Bu", "allowed_in": "infrared", "gruneisen_parameter": 0.77, "slope_cm-1_per_GPa": 1.6, "kinetic_energy_and_motion": "O 82%; turns SiO₄ groups"}, {"frequency_cm-1": 276, "symmetry": "Bg", "allowed_in": "Raman", "gruneisen_parameter": 0.45, "slope_cm-1_per_GPa": 1.0, "kinetic_energy_and_motion": "O 79%, Si 20%"}, {"frequency_cm-1": 278, "symmetry": "Bu", "allowed_in": "infrared", "gruneisen_parameter": 1.97, "slope_cm-1_per_GPa": 4.4, "kinetic_energy_and_motion": "O 58%, Sn 20%, Si 18%; shifts SiO₄ groups"}, {"frequency_cm-1": 284, "symmetry": "Au", "allowed_in": "infrared", "gruneisen_parameter": 1.0, "slope_cm-1_per_GPa": 2.3, "kinetic_energy_and_motion": "Sn 43%, O 36%, Sr 18%"}, {"frequency_cm-1": 295, "symmetry": "Bg", "allowed_in": "Raman", "gruneisen_parameter": 1.25, "slope_cm-1_per_GPa": 3.0, "kinetic_energy_and_motion": "O 62%, Si 33%; shifts SiO₄ groups"}, {"frequency_cm-1": 308, "symmetry": "Ag", "allowed_in": "Raman", "gruneisen_parameter": 1.07, "slope_cm-1_per_GPa": 2.6, "kinetic_energy_and_motion": "O 87%; turns SiO₄ groups"}, {"frequency_cm-1": 312, "symmetry": "Au", "allowed_in": "infrared", "gruneisen_parameter": 0.77, "slope_cm-1_per_GPa": 1.9, "kinetic_energy_and_motion": "O 50%, Sn 38%"}, {"frequency_cm-1": 322, "symmetry": "Bg", "allowed_in": "Raman", "gruneisen_parameter": 0.92, "slope_cm-1_per_GPa": 2.4, "kinetic_energy_and_motion": "O 98%; turns SiO₄ groups"}, {"frequency_cm-1": 336, "symmetry": "Bu", "allowed_in": "infrared", "gruneisen_parameter": 0.65, "slope_cm-1_per_GPa": 1.8, "kinetic_energy_and_motion": "O 96%; turns SiO₄ groups"}, {"frequency_cm-1": 363, "symmetry": "Ag", "allowed_in": "Raman", "gruneisen_parameter": 0.81, "slope_cm-1_per_GPa": 2.4, "kinetic_energy_and_motion": "O 98%; bends SiO₄ groups"}, {"frequency_cm-1": 412, "symmetry": "Au", "allowed_in": "infrared", "gruneisen_parameter": 0.96, "slope_cm-1_per_GPa": 3.2, "kinetic_energy_and_motion": "O 96%; bends SiO₄ groups"}, {"frequency_cm-1": 427, "symmetry": "Ag", "allowed_in": "Raman", "gruneisen_parameter": 1.07, "slope_cm-1_per_GPa": 3.7, "kinetic_energy_and_motion": "O 99%; bends SiO₄ groups"}, {"frequency_cm-1": 453, "symmetry": "Au", "allowed_in": "infrared", "gruneisen_parameter": 0.83, "slope_cm-1_per_GPa": 3.0, "kinetic_energy_and_motion": "O 89%; bends SiO₄ groups"}, {"frequency_cm-1": 476, "symmetry": "Bu", "allowed_in": "infrared", "gruneisen_parameter": 0.67, "slope_cm-1_per_GPa": 2.6, "kinetic_energy_and_motion": "O 66%, Si 32%; bends SiO₄ groups"}, {"frequency_cm-1": 487, "symmetry": "Ag", "allowed_in": "Raman", "gruneisen_parameter": 0.82, "slope_cm-1_per_GPa": 3.2, "kinetic_energy_and_motion": "O 92%"}, {"frequency_cm-1": 512, "symmetry": "Au", "allowed_in": "infrared", "gruneisen_parameter": 0.33, "slope_cm-1_per_GPa": 1.4, "kinetic_energy_and_motion": "O 64%, Si 30%; bends SiO₄ groups"}, {"frequency_cm-1": 526, "symmetry": "Bg", "allowed_in": "Raman", "gruneisen_parameter": 0.64, "slope_cm-1_per_GPa": 2.7, "kinetic_energy_and_motion": "O 78%, Si 21%; bends SiO₄ groups"}, {"frequency_cm-1": 532, "symmetry": "Bg", "allowed_in": "Raman", "gruneisen_parameter": 0.48, "slope_cm-1_per_GPa": 2.1, "kinetic_energy_and_motion": "O 81%, Si 19%; bends SiO₄ groups"}, {"frequency_cm-1": 538, "symmetry": "Bu", "allowed_in": "infrared", "gruneisen_parameter": 0.53, "slope_cm-1_per_GPa": 2.3, "kinetic_energy_and_motion": "O 71%, Si 24%; bends SiO₄ groups"}, {"frequency_cm-1": 539, "symmetry": "Au", "allowed_in": "infrared", "gruneisen_parameter": 1.3, "slope_cm-1_per_GPa": 5.6, "kinetic_energy_and_motion": "O 86%"}, {"frequency_cm-1": 552, "symmetry": "Ag", "allowed_in": "Raman", "gruneisen_parameter": 0.56, "slope_cm-1_per_GPa": 2.5, "kinetic_energy_and_motion": "O 81%, Si 18%; bends SiO₄ groups"}, {"frequency_cm-1": 740, "symmetry": "Bg", "allowed_in": "Raman", "gruneisen_parameter": 1.4, "slope_cm-1_per_GPa": 8.3, "kinetic_energy_and_motion": "O 86%; stretches Sn–O"}, {"frequency_cm-1": 810, "symmetry": "Bu", "allowed_in": "infrared", "gruneisen_parameter": 1.33, "slope_cm-1_per_GPa": 8.7, "kinetic_energy_and_motion": "O 84%; stretches Sn–O"}, {"frequency_cm-1": 837, "symmetry": "Bg", "allowed_in": "Raman", "gruneisen_parameter": 0.75, "slope_cm-1_per_GPa": 5.1, "kinetic_energy_and_motion": "O 57%, Si 43%; stretches Si–O antisymmetrically"}, {"frequency_cm-1": 846, "symmetry": "Au", "allowed_in": "infrared", "gruneisen_parameter": 0.79, "slope_cm-1_per_GPa": 5.3, "kinetic_energy_and_motion": "O 92%; stretches Si–O"}, {"frequency_cm-1": 849, "symmetry": "Bu", "allowed_in": "infrared", "gruneisen_parameter": 0.64, "slope_cm-1_per_GPa": 4.3, "kinetic_energy_and_motion": "O 63%, Si 37%; stretches Si–O antisymmetrically"}, {"frequency_cm-1": 854, "symmetry": "Ag", "allowed_in": "Raman", "gruneisen_parameter": 0.9, "slope_cm-1_per_GPa": 6.2, "kinetic_energy_and_motion": "O 81%, Si 19%; stretches Si–O"}, {"frequency_cm-1": 865, "symmetry": "Ag", "allowed_in": "Raman", "gruneisen_parameter": 0.51, "slope_cm-1_per_GPa": 3.5, "kinetic_energy_and_motion": "O 76%, Si 24%; stretches Si–O"}, {"frequency_cm-1": 872, "symmetry": "Bu", "allowed_in": "infrared", "gruneisen_parameter": 1.05, "slope_cm-1_per_GPa": 7.4, "kinetic_energy_and_motion": "O 64%, Si 36%; stretches Si–O antisymmetrically"}, {"frequency_cm-1": 883, "symmetry": "Au", "allowed_in": "infrared", "gruneisen_parameter": 0.59, "slope_cm-1_per_GPa": 4.2, "kinetic_energy_and_motion": "O 62%, Si 38%; stretches Si–O antisymmetrically"}, {"frequency_cm-1": 941, "symmetry": "Bg", "allowed_in": "Raman", "gruneisen_parameter": 0.86, "slope_cm-1_per_GPa": 6.5, "kinetic_energy_and_motion": "O 70%, Si 30%; stretches Si–O antisymmetrically"}], "bulk_modulus_GPa": 124, "percent_change_of_axes_for_1_percent_of_volume": {"a": 0.48, "b": 0.18, "c": 0.42}}, "ground_state": {"method": "r²SCAN", "program": "dft", "energy_above_hull_meV_per_atom": 7, "magnetic_order": "none"}, "notes_on_the_results": {"notes": ["A separate calculation of its harmonic spectrum, by frozen waves, found no imaginary mode at its own wavevectors."]}, "run_times": {"this_property": ["r²SCAN relaxation in a fixed cell, 7 runs (16 atoms, 192 k-points): from 11 s (2 steps) to 27 s (5 steps) on 16 vCPUs (AMD EPYC), summing to 2.0 min.", "r²SCAN DFPT Γ-point phonons with their ground state, 3 runs (16 atoms, 48 k-points): 32 s each on 16 vCPUs (Intel Xeon), summing to 96 s.", "Together these used 58 vCPU-minutes."]}}